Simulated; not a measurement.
{"formula": "ZrNi4Ga2Al", "space_group": "R-3m", "property": "Bader charges", "method": {"name": "r²SCAN, with Bader's analysis of the density", "program": "our DFT code", "known_error": "In our tests on over 100 crystals, our DFT code's and VASP's mean charges of an element differed by 0.01 e in the median, and by about 0.3 e at most, in perchlorates, where our DFT code's match a calculation with all the electrons."}, "notes": ["Sites are numbered by element in the order of the structure's list, and are given only where an element's atoms differ by 0.05 e or more.", "A Bader charge is not an oxidation state: in a salt it's usually smaller, and in an alloy it also counts how the atoms share the space.", "Our own script averages the atoms' charges, and gives any maximum of the density on a bond between two like atoms of a non-metal or metalloid to those atoms.", "Electrons between the atoms, as in an electride, count as an atom's unless the density has a maximum there."], "values": {"mean_charges_e": {"Zr": 1.63, "Ni": -0.94, "Ga": 0.11, "Al": 1.89}, "charges_of_unlike_sites_e": {"Ni1": -0.82, "Ni2": -1.05}, "mean_basin_volumes_Å3": {"Zr": 13.8, "Ni": 14.9, "Ga": 13.3, "Al": 5.7}}, "structure": {"cell": {"a": 4.026, "c": 22.541}, "sites": [["Zr", "3a", 0, 0, 0], ["Ni", "6c", 0, 0, 0.1301], ["Ni", "6c", 0, 0, 0.3968], ["Ga", "6c", 0, 0, 0.2467], ["Al", "3b", 0, 0, 0.5]], "relaxed_in": "r²SCAN", "starting_structure": "a calculated one from the Alexandria database"}, "ground_state": {"method": "r²SCAN", "program": "our DFT code", "energy_above_hull_meV_per_atom": 76, "magnetic_order": "none"}, "run_times": {"this_property": ["Our DFT code, r²SCAN single point with Bader charges (8 atoms, 864 k-points): 35 s on 4 vCPUs (AMD EPYC)."]}}